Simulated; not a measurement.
{"formula": "LuRhF6", "space_group": "Fm-3m", "property": "Bader charges", "method": {"name": "r²SCAN, with Bader's analysis of the density", "program": "our DFT code", "known_error": "In our tests on over 100 crystals, our DFT code's and VASP's mean charges of an element differed by 0.01 e in the median, and by about 0.3 e at most, in perchlorates, where our DFT code's match a calculation with all the electrons."}, "notes": ["A Bader charge is not an oxidation state: in a salt it's usually smaller, and in an alloy it also counts how the atoms share the space.", "Our own script averages the atoms' charges, and gives any maximum of the density on a bond between two like atoms of a non-metal or metalloid to those atoms.", "The remaining notes are on the crystal's structure and ground state.", "In our tests on compounds of Rh, Ir, Pd, Pt or Au with oxygen or a halogen, the gap in r²SCAN was typically 30 to 50% narrower than HSE06's, which may itself be too wide."], "values": {"mean_charges_e": {"Lu": 2.4, "Rh": 1.78, "F": -0.7}, "mean_basin_volumes_Å3": {"Lu": 11.9, "Rh": 11.9, "F": 16.1}}, "structure": {"cell": {"a": 8.18}, "sites": [["Lu", "4a", 0, 0, 0], ["Rh", "4b", 0.5, 0.5, 0.5], ["F", "24e", 0.259, 0, 0]], "relaxed_in": "r²SCAN", "starting_structure": "a calculated one from the Alexandria database"}, "ground_state": {"method": "r²SCAN", "program": "our DFT code", "energy_above_hull_meV_per_atom": 72, "magnetic_order": "none"}, "notes_on_the_results": {"notes": ["The basins leave out 12% of the cell, where the density is under 0.001 electrons per bohr³."]}, "run_times": {"this_property": ["Our DFT code, r²SCAN single point with Bader charges (8 atoms, 7×7×7 k-mesh): 9 s on 4 vCPUs (Intel Xeon)."]}}